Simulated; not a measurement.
{"formula": "Y9Mg3C2", "space_group": "P-3m1", "property": "magnetic moments under pressure", "method": {"name": "r²SCAN, from cells of slightly less and more volume with the shape and atoms relaxed, at 0 K", "program": "dft", "known_error": "In our tests of r²SCAN on three strongly magnetic metals, the net moment's fall with pressure was within 12% of the measured one in two of them, but three times too small in YFe₂, and in 29 crystals whose d ln m/d ln V was 1 or more, another meta-GGA found no magnetic order in half, and typically differed by a factor of two in the rest."}, "caution": "The crystal's structure or ground state is in some doubt; see the notes after the results.", "values": {"log_moment_slope_with_log_volume": 0.39, "hydrostatic_bulk_modulus_GPa": 53.9}, "structure": {"cell": {"a": 7.08, "c": 8.676}, "sites": [["Y", "3e", 0.5, 0, 0], ["Y", "6i", 0.1717, 0.8283, 0.3268], ["Mg", "1a", 0, 0, 0], ["Mg", "2d", "1/3", "2/3", 0.6655], ["C", "2d", "1/3", "2/3", 0.1711]], "relaxed_in": "r²SCAN", "starting_structure": "a guess, made by putting other elements into another crystal's structure, and relaxing or resizing it with learned potentials"}, "ground_state": {"method": "r²SCAN", "program": "dft", "energy_above_hull_meV_per_atom": 2, "magnetic_order": "ferromagnetic", "kind_of_order_is_decided_in_this_method": false}, "notes_on_the_results": {"notes": ["With 2% less and more volume (steps of 0.02 in ln V), and the shape and atoms relaxed, in the same magnetic order, the pressure changes by +1.12 and −1.04 GPa, which is a bulk modulus of 53.9 GPa. Each 1% of volume changes a by 0.34% and c by 0.33%.", "The integral of the spin density's size, which is 0.16 μB per atom, changes by −0.92% when squeezed and by +0.66% when stretched, so d ln m/d ln V is 0.39. The net moment changes by +0.016 and −0.019 μB per formula unit.", "The remaining notes are on the crystal's structure and ground state.", "The magnetic order is undecided, since a rougher run with opposed spins, which are slight within the atomic spheres, ended near or below parallel spins and wasn't followed up. DFT often gives a metal weak moments that the real one lacks, so this one's may not be real."]}, "run_times": {"this_property": ["r²SCAN relaxation in a fixed cell, 5 runs (14 atoms, 288 k-points, spin-polarised): from 35 s (1 step) to 63 s (4 steps) on 16 vCPUs (AMD EPYC), summing to 3.8 min."]}}